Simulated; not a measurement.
{"property": "migration barrier, by several methods", "host": "CaF2", "host_structure": "fluorite-type", "defect": "interstitial Al", "charge": 1, "unpaired_electrons": 0, "definition": "The highest point of the lowest path that was found on which the guest can travel without end in at least one direction, counted from the defect's lowest form (a form is a relaxed local minimum), at a fixed charge and spin. As for diffusion in equilibrium, the path needn't pass through that form, though a guest that starts there has to get out of it first. The guest may take a host atom's site while that atom stays beside it (within 3.3 Å for the lowest form, unless the path has a lower one, and about 4.7 Å on the way, or 0.3 Å more in the larger cell). It leaves out the energy to form the defect, and any trapping at others. That path is r²SCAN's, for travel in all three dimensions. A rough first look in r²SCAN tried the charges +3 and +1. This one was taken as the lowest of those over part of the gap. It needn't be the stable one at a given Fermi level.", "in_every_method": "The structures are r²SCAN's, in fixed supercells on the host's r²SCAN lattice, and the other methods' values are at those. A method shares the doubts of those that it builds on. There is no zero-point, thermal or spin–orbit term, and the two functionals have no added dispersion term. The values are for supercells with no spin polarisation, and a state with opposite moments on two parts of the defect can be lower. A charged cell has a uniform background, and no correction, which would nearly cancel in a barrier.", "check_against_measurements": "Only the two functionals were set against measurements of anything like this defect. The search can miss a lower form or path, which no later method would mend, and a measured barrier can include trapping or be along a harder direction.", "methods": [{"method": "r²SCAN", "program": "dft", "how": "Plane-wave PAW DFT, on the host's r²SCAN lattice, with the supercell fixed and all atoms free. Forms were relaxed from many starts and joined by climbing-image elastic bands, in r²SCAN at 420 eV, in 81 sites with one mean-value k-point. The search then went on from its low forms and hops in 324 sites with the Γ point. In all it took 109 relaxations and 87 bands in r²SCAN. r²SCAN's barrier is from single points on the deciding structures, at 520 eV with one mean-value k-point. Those runs were made earlier, and aren't among the times below.", "known_error": "It missed 10 loosely measured barriers of interstitials, most in nitrides, by 0.43 eV on average (at worst 1.15 too low).", "barrier_eV": 1.12}, {"method": "HSE06", "program": "dft", "how": "r²SCAN's value, plus the change from r²SCAN to HSE06 in self-consistent single points, in 81 sites at 520 eV with one mean-value k-point.", "known_error": "With its own structures it did about as well as r²SCAN on those.", "doubts": ["Some of these results are doubtful; see the notes after them."], "barrier_eV": 1.04, "notes_on_the_results": {"doubts": ["r²SCAN's value in the smaller cell, where this and the later corrections are taken, differs from the larger cell's by 0.22 eV."]}}, {"method": "RPA+ on r²SCAN's orbitals", "program": "dft", "how": "r²SCAN's value, plus the change from r²SCAN to exact exchange with random-phase correlation and a local short-range correction, evaluated once on r²SCAN's orbitals. That is for the whole cell of 81 sites at 500 eV, without the cores' correlation, at the one k-point (½, ½, 0).", "known_error": "It wasn't checked on this sort of defect, and was no nearer than r²SCAN to other guests' measured barriers. Another k-point moved its change by up to 0.24 eV in a test with a small gap, and by 0.03 or less in four others.", "barrier_eV": 1.21, "each_run_with_its_scf": ["15.4 minutes on 32 vCPUs, with 18 GiB", "16.2 minutes on 32 vCPUs, with 19 GiB"]}, {"method": "RPA+ on HSE06's orbitals", "program": "dft", "how": "HSE06's value, plus the change from HSE06 to exact exchange with random-phase correlation and a local short-range correction, evaluated once on HSE06's orbitals. That is for the whole cell of 81 sites at 500 eV, without the cores' correlation, at the one k-point (½, ½, 0).", "known_error": "It wasn't checked on this sort of defect, and was no nearer than r²SCAN to other guests' measured barriers. Other k-points moved its change by up to 0.05 eV in five hops in Si and Ge.", "barrier_eV": 1.2, "each_run_with_its_scf": ["19.7 minutes on 32 vCPUs, with 27 GiB", "18.9 minutes on 32 vCPUs, with 27 GiB"]}, {"method": "CCSD(T) embedded in RPA+", "program": "dft", "how": "The value in RPA+ on HSE06's orbitals, plus the change when coupled cluster with singles, doubles and perturbative triples replaces it for a region around the defect, in the same cell and at the same k-point. It keeps about 8 to 11 virtual natural orbitals for each occupied one, with an MP2 correction for more. The rest of the crystal stays in RPA+.", "known_error": "It wasn't checked on this sort of defect, and was no nearer than r²SCAN to other guests' measured barriers. A larger region or more virtual orbitals moved it by up to 0.03 eV in five simple closed-shell hops.", "why_null": "It wasn't run, since a region of whole shells, with all the nearest neighbours of the atoms that change, would have over about 48 occupied orbitals, the limit that was set for these machines' memory.", "barrier_eV": null}], "structures": {"about": "r²SCAN's places in the smaller cell, in Å, of the atoms near the change, at the minimum and then at the saddle, where like atoms are paired by nearness. The saddle needn't lie beside the minimum, so the arrows needn't show a single hop, and an atom's periodic image may be nearer to the guest than the place that is shown.", "unit_cell_ang": [[5.439, 0.0, 0.0], [0.0, 5.439, 0.0], [0.0, 0.0, 5.439]], "supercell_ang": [[0.0, 8.158, 8.158], [8.158, 0.0, 8.158], [8.158, 8.158, 0.0]], "atoms": ["Al 0.00 0.00 0.00 → -1.08 0.43 1.04", "F -1.26 0.79 -1.26 → -0.46 1.42 -0.37", "F -1.26 0.79 1.26 → -2.07 -0.19 -0.37", "F -1.54 -2.29 1.54 → -1.02 -1.50 1.36", "Ca 0.00 -2.82 0.00 → 0.43 -1.08 -0.43", "F 1.26 0.79 1.26 → 0.85 0.37 1.36", "F 1.26 0.79 -1.26 → 1.54 0.54 -1.45", "F 1.54 -2.30 -1.54 → 1.64 -2.29 -1.63", "F -1.54 -2.29 -1.54 → -1.19 -2.19 -1.45", "F 1.54 -2.29 1.54 → 1.49 -2.14 1.22", "Ca -2.72 -0.68 2.72 → -2.85 -0.62 2.90", "Ca 0.00 2.11 -2.74 → 0.07 2.14 -2.68", "Ca -2.74 2.11 0.00 → -2.86 2.21 -0.04", "Ca 0.00 2.11 2.74 → -0.03 2.20 2.90", "Ca -2.94 -3.41 0.00 → -2.73 -3.37 -0.05", "Ca 0.00 -3.41 2.94 → 0.04 -3.36 2.73", "Ca -2.72 -0.68 -2.71 → -2.79 -0.72 -2.68", "F -1.31 -4.75 1.31 → -1.36 -4.54 1.35", "F -1.36 3.45 -1.36 → -1.43 3.46 -1.43", "F -4.03 0.71 -1.36 → -4.11 0.78 -1.43", "F -4.14 -2.00 1.36 → -3.94 -2.03 1.40", "F -1.36 -2.00 4.15 → -1.39 -2.02 4.03", "F -1.36 3.45 1.37 → -1.37 3.54 1.38", "F -1.31 -4.75 -1.31 → -1.37 -4.78 -1.35", "F 1.31 -4.75 1.32 → 1.36 -4.76 1.37", "F 1.31 -4.75 -1.31 → 1.34 -4.82 -1.35", "F -1.36 0.71 -4.03 → -1.35 0.70 -3.71", "F -4.03 0.71 1.37 → -4.19 0.72 1.38", "F -1.36 0.71 4.03 → -1.37 0.72 4.26", "F 1.36 3.45 -1.36 → 1.39 3.43 -1.35", "F -4.14 -2.00 -1.35 → -4.08 -2.04 -1.35", "Ca 0.00 -3.41 -2.94 → 0.03 -3.47 -2.81", "Ca 2.94 -3.41 0.00 → 2.82 -3.47 -0.02", "F 1.36 3.45 1.37 → 1.38 3.29 1.40", "Ca 2.74 2.11 0.00 → 2.72 2.08 -0.05"]}, "run_times": ["r²SCAN single point, in the DFT code, 2 runs (82 atoms): 9 to 10 s each on 16 vCPUs (AMD EPYC).", "HSE06 single point, in the DFT code, 2 runs (82 atoms): 41 to 42 s each on 16 vCPUs (AMD EPYC).", "RPA+ single point on r²SCAN's orbitals, in the DFT code, 2 runs (82 atoms): 923 to 972 s each on 32 vCPUs (AMD EPYC).", "RPA+ single point on HSE06's orbitals, in the DFT code, 2 runs (82 atoms): 1,139 to 1,183 s each on 32 vCPUs (AMD EPYC)."]}